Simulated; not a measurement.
{"material": "amorphous Si₅₆C₄₄ at 2.342 g/cm³", "nominal_atomic_percent": {"C": 44.0, "Si": 56.0}, "how_its_cells_were_made": "Learned potentials (NEPs) cooled 6 melts of about 100 atoms (starting temperature 3300 to 3700 K) at 29 to 500 K/ps, at the stated density. Of several coolings of each, the amorphous one of lowest energy was annealed by the learned potential PET-MAD. The amorphous ones were 5 from the NEP fitted to PBEsol. VASP, in r²SCAN+rVV10 without spin, then relaxed each glass's atoms at 0 K. Springs hindered gas molecules from forming while it was hot. The density is an input. So fast a quench leaves far more dangling bonds than a real film has, and the composition may really crystallise or unmix.", "remarks": ["Some of these results are doubtful; see the notes after them."], "cell": "Number 4 of 5. One cell's values scatter about the glass's.", "atoms_in_the_cell": {"C": 44, "Si": 56}, "structure": {"method": "A learned potential's quench, last relaxed in r²SCAN+rVV10 by our DFT code.", "cubic_cell_side_angstrom": 11.421, "positions_angstrom": {"C": [[6.65, 5.65, 8.87], [10.01, 3.51, 1.95], [6.73, 3.47, 2.39], [5.87, 5.97, 3.92], [3.74, 6.18, 10.64], [3.99, 4.35, 2.09], [4.39, 10.5, 4.96], [3.87, 2.73, 2.04], [4.27, 9.07, 11.13], [6.28, 8.77, 7.07], [4.27, 3.63, 7.79], [8.18, 6.56, 5.95], [2.85, 6.12, 4.5], [5.53, 1.33, 6.38], [11.12, 2.4, 7.27], [8.84, 1.25, 6.16], [0.83, 1.46, 1.12], [0.21, 5.94, 2.95], [7.09, 3.92, 6.31], [1.43, 3.39, 3.56], [2.02, 2.48, 9.41], [2.41, 1.38, 6.08], [10.18, 8.41, 4.27], [2.3, 8.37, 8.74], [7.58, 8.35, 0.43], [6.35, 5.59, 0.57], [0.88, 10.05, 2.8], [6.85, 2.19, 8.48], [4.43, 3.5, 4.74], [7.17, 8.74, 4.36], [2.01, 7.42, 1.45], [5.04, 6.06, 6.48], [10.55, 8.15, 1.05], [9.53, 4.89, 8.08], [4.72, 3.24, 10.91], [10.99, 7.66, 7.27], [8.54, 6.17, 2.71], [0.73, 5.83, 9.57], [10.92, 3.1, 10.34], [9.67, 3.97, 4.71], [1.78, 4.25, 0.51], [8.09, 3.44, 10.7], [9.27, 5.77, 11.09], [1.39, 9.75, 5.92]], "Si": [[11.15, 4.24, 3.42], [2.79, 10.9, 5.66], [10.18, 7.08, 2.88], [3.59, 4.6, 0.26], [7.8, 9.34, 6.13], [10.93, 6.18, 8.23], [6.1, 8.64, 10.74], [8.54, 4.13, 2.98], [5.24, 2.43, 3.35], [0.77, 8.76, 1.61], [4.5, 1.72, 0.59], [2.42, 6.61, 9.21], [6.59, 6.85, 7.22], [1.34, 1.6, 7.74], [7.95, 6.54, 0.86], [1.12, 1.79, 4.57], [5.64, 0.44, 4.76], [0.62, 9.07, 4.36], [0.65, 1.51, 10.6], [3.93, 2.53, 9.29], [10.88, 6.63, 11.23], [5.5, 0.85, 8.25], [6.55, 3.71, 0.3], [8.71, 9.6, 3.61], [1.92, 2.83, 1.79], [10.27, 3.27, 8.61], [10.34, 1.63, 1.73], [1.09, 4.03, 10.21], [3.06, 4.44, 3.81], [0.97, 8.92, 7.53], [5.7, 5.06, 2.31], [9.6, 7.89, 6.05], [7.2, 2.12, 6.65], [8.95, 9.14, 1.23], [8.02, 11.35, 5.06], [7.46, 6.88, 4.17], [1.58, 7.0, 3.66], [9.87, 0.96, 7.79], [3.67, 9.31, 9.44], [8.73, 4.83, 6.23], [5.72, 4.71, 5.31], [1.01, 5.81, 1.23], [4.06, 2.46, 6.21], [4.47, 6.87, 4.89], [8.28, 1.97, 9.56], [8.32, 5.11, 9.59], [3.35, 7.68, 0.28], [5.65, 6.37, 10.39], [0.28, 11.12, 8.76], [10.32, 2.35, 5.55], [3.71, 5.37, 7.53], [5.78, 9.82, 8.57], [6.17, 3.95, 8.02], [9.69, 3.91, 0.13], [5.4, 8.99, 5.18], [0.76, 0.36, 2.66]]}}, "density": {"method": "It's an input.", "g_per_cm3": 2.34}, "pressure": {"method": "The static pressure at that density, in r²SCAN+rVV10 by our DFT code.", "known_error": "It was within 1.5 GPa of VASP's in 19 films. It depends on the quench, and isn't a prediction of a deposited film's stress.", "gpa": -6.0}, "thermal_conductivity": {"method": "Calculated by the harmonic theory of Allen and Feldman, in r²SCAN+rVV10 without spin, by our plane-wave PAW DFT code. That relaxed the cell's atoms again at its volume, to 0.003 eV/Å, and found its force constants by perturbation theory, at 500 eV and the k-point (¼, ¼, ¼). They were interpolated to 4×4×4 wavevectors. The long-ranged forces of the Born charges are left out in this cell, where the filled and empty levels at that k-point, which may be a defect's, lie within 0.5 eV, and the levels there are smeared by 0.05 eV. A mode's diffusivity sums its couplings to the others by the heat flux, and we gave that sum's delta function a Gaussian's standard deviation of 1.5 meV, which is four spacings of the lower half of the modes. The modes have Bose–Einstein statistics, and the structure is frozen at every temperature. Anharmonicity, the long free paths of sound waves, any electrons' heat and a film's interfaces are left out.", "known_error": "It failed its check, and can read far too low. For 17 films of silicon nitride, silicon and carbon at room temperature, it gave a median 0.7 of the measured value, and 0.4 to 1.0 for eight in ten. It told them apart no better than one constant does. Hydrogenated silicon came out at a third of the measured value, and a bulk diamond-like carbon at under a tenth. Three carbon films read 0.8 to 1.5 at room temperature, and 0.4 to 0.9 at 100 K.", "cautions": ["Some of these results are doubtful; see the notes after them."], "at_300_k_w_per_m_k": 0.889, "along_x_y_and_z_at_300_k_w_per_m_k": [1.09, 0.698, 0.883], "by_temperature_w_per_m_k": {"100 K": 0.393, "150 K": 0.597, "200 K": 0.735, "250 K": 0.827, "300 K": 0.889, "400 K": 0.964, "500 K": 1.01, "600 K": 1.03}, "notes_on_the_results": {"cautions": ["In this cell, halving or doubling the Gaussian changes the value at 100 K by 18%."]}}, "notes_on_the_results": {"remarks": ["1 of the 6 melts ended with crystallites or stacked layers, and is left out.", "The cells that count have small voids, as 4% of their volume lies over 2.5 Å from any atom."]}, "run_times": ["r²SCAN+rVV10 relaxation, perturbation theory and Allen–Feldman sums in our DFT code (100 atoms): 617 s on 16 vCPUs (AMD EPYC)."]}